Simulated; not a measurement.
{"formula": "K3AlS3", "space_group": "C2/m", "property": "electric field gradients and quadrupole couplings", "method": {"name": "r²SCAN+rVV10", "program": "dft", "known_error": "In our tests on 74 crystals, 83 quadrupole couplings of various elements lay typically 10% from the measured ones, and within 25% four times in five, though small ones can be far off."}, "notes": ["The gradients are for atoms at rest. Vzz is the tensor's principal value of largest size. A coupling is the size of eQVzz/h, for the isotope's tabulated quadrupole moment Q (Stone, IAEA, INDC(NDS)-0833, 2021). A site's number counts its element's sites in the structure's order.", "The remaining notes are on the crystal's structure and ground state.", "The gap in r²SCAN+rVV10 is typically 20 to 30% too narrow, by our tests."], "caution": "Some of these results are doubtful; see the notes after them.", "structure": {"cell": {"a": 8.397, "b": 12.754, "c": 7.454, "beta": 102.19}, "sites": [["K", "4g", 0, 0.1796, 0], ["K", "4h", 0, 0.2527, 0.5], ["K", "4i", 0.39, 0, 0.1439], ["Al", "4i", 0.1662, 0, 0.6473], ["S", "4i", 0.1041, 0, 0.33], ["S", "8j", 0.2076, 0.3564, 0.2281]], "relaxed_in": "r²SCAN+rVV10", "starting_structure": "a calculated one, made by putting other elements into a structure from the Materials Project or the Crystallography Open Database and relaxing it with the learned potential PET-OMat"}, "values": {"sites": {"K1": {"Vzz_1e21_V_per_m2": -0.61, "asymmetry": 0.38, "isotope": "39K", "quadrupole_coupling_size_MHz": 0.886, "highest_NQR_line_MHz": 0.454}, "K2": {"Vzz_1e21_V_per_m2": 1.65, "asymmetry": 0.88, "isotope": "39K", "quadrupole_coupling_size_MHz": 2.41, "highest_NQR_line_MHz": 1.35}, "K3": {"Vzz_1e21_V_per_m2": -1.42, "asymmetry": 0.53, "isotope": "39K", "quadrupole_coupling_size_MHz": 2.07, "highest_NQR_line_MHz": 1.08}, "Al": {"Vzz_1e21_V_per_m2": 2.08, "asymmetry": 0.63, "Vzz_axis": "at 90° to its shortest bond (to S)", "isotope": "27Al", "quadrupole_coupling_size_MHz": 7.36, "highest_NQR_line_MHz": 2.07}, "S1": {"Vzz_1e21_V_per_m2": -4.84, "asymmetry": 0.77, "isotope": "33S", "quadrupole_coupling_size_MHz": 8.12, "highest_NQR_line_MHz": 4.44}, "S2": {"Vzz_1e21_V_per_m2": 5.16, "asymmetry": 0.43, "isotope": "33S", "quadrupole_coupling_size_MHz": 8.65, "highest_NQR_line_MHz": 4.46}}}, "ground_state": {"method": "r²SCAN+rVV10", "program": "dft", "energy_above_hull_meV_per_atom": 0, "magnetic_order": "none"}, "notes_on_the_results": {"notes": ["By Löwdin's projections, Al's p orbital along the axis of Vzz holds 0.57 electrons, and the two across it 0.59 each on average. These counts move charge from anions to cations, so they compare only between sites with like neighbours, and to about 0.03 electron. In our tests an imbalance of under 0.2 electron followed the gradient poorly.", "Where the asymmetry is near 1, Vzz's sign and axis say little.", "The remaining notes are on the crystal's structure and ground state.", "Learned potentials relaxed some other structures of this formula and put them higher, and DFT didn't calculate them, so one may still be lower."]}, "run_times": {"this_property": ["r²SCAN+rVV10 single point with electric field gradients (14 atoms, 5×5×5 k-mesh): 8 s on 16 vCPUs (Intel Xeon).", "r²SCAN+rVV10 single point (14 atoms, 5×5×5 k-mesh): 11 s on 16 vCPUs (Intel Xeon).", "Together these used 5.1 vCPU-minutes."]}}